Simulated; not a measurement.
{"formula": "YCo2Ga", "space_group": "R-3m", "property": "magnetic ground state among collinear orders", "method": {"name": "r²SCAN", "program": "dft", "known_error": "On metals of V to Ni other than oxides and halides in our tests, it told rightly whether a magnet has a net moment or is an antiferromagnet in 82 of 96, made strong magnets' net moments 14% too large on average, and gave moments to 13 of 22 that have no magnetic order. Its competing phases and elements may have used any of our builds. Put on one zero, their energies agreed within 0.13 meV per atom in nine of ten, but about one magnetic run in fifty ended in another state."}, "notes": ["The moments are spins alone, and a site's is that within a sphere whose radius is about 0.4 of its atom's shortest bond.", "Moments that are too large can reverse the polarisation's sign, as they do in iron.", "r²SCAN puts the magnetic metals Cr, Fe and Co too low in energy beside many of their compounds, so one that has been made can seem unstable, most of all where that element is among its competing phases.", "In our tests r²SCAN made most magnetic metals' net moments too large, a few by over half. A weak moment can be several times too large, and even a large one may not be real."], "caution": "Some of these results are doubtful; see the notes after them.", "structure": {"cell": {"a": 4.138, "c": 14.578}, "sites": [["Y", "3a", 0, 0, 0], ["Co", "6c", 0, 0, 0.1833], ["Ga", "3b", 0, 0, 0.5]], "relaxed_in": "r²SCAN", "starting_structure": "a calculated one from the Alexandria database"}, "values": {"magnetic_order": "ferromagnetic", "kind_of_order_is_decided_in_this_method": false, "net_moment_μB_per_formula_unit": 3.2, "magnetisation_T": 0.52, "site_moments_μB": {"Y": -0.05, "Co": 1.7}, "spin_polarisation_at_fermi_level_percent": -22, "list_of_orders": [{"order": "parallel spins", "energy_meV_per_magnetic_atom": 0}, {"order": "spins opposed in none of the Co–Co pairs at 2.44 Å and all at 4.98 Å", "energy_meV_per_magnetic_atom": 3.1}, {"order": "spins opposed in 1/6 of the Co–Co pairs at 2.44 Å and 5/6 at 4.98 Å", "energy_meV_per_magnetic_atom": 53}, {"order": "spins opposed in 1/3 of the Co–Co pairs at 2.44 Å and 2/3 at 4.98 Å", "energy_meV_per_magnetic_atom": 107}, {"order": "spins opposed in all of the Co–Co pairs at 2.44 Å and all at 4.98 Å (0.3 μB on Co)", "energy_meV_per_magnetic_atom": 247}]}, "ground_state": {"method": "r²SCAN", "program": "dft", "energy_above_hull_meV_per_atom": 147}, "notes_on_the_results": {"notes": ["By their coarse meshes of k-points, the list's energies can be several meV off.", "The polarisation is averaged over about 0.1 eV, and is negative since it favours the minority spin.", "Another structure of this formula, one built by analogy in space group Pmma, lies 109 meV per atom below the crystal.", "The magnetic order is undecided, since the lowest states are too close to rank with confidence. One of them has opposed spins and no net moment, and the values are for another.", "This is the lowest state found from ten collinear starts. The list's distances and energies, per Co, are from rougher runs with fewer k-points, on the structure relaxed from parallel spins. With the two compared states relaxed and with the full k-points, the best other state lies 1.7 meV per Co higher. The list leaves out further states, from +114 up."]}}